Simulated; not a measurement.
{"series": "Cl in place of Co at the grain boundaries of CoSi2 (fluorite)", "what_changes": "the boundary", "about": "These values are gathered from the members' own records, and the series may have further members that aren't given here. A pair of members is compared in the methods that have both. The methods disagree on it if two put it in opposite orders, each by more than any stated margin, and it's otherwise too close to tell if one is within that margin. Signs are counted likewise. A percentage is null where the mean size is within the margin. Agreement between methods doesn't show that they're right.", "quantities": [{"quantity": "segregation energy, in eV: the guest's lowest form at the boundary less its lowest in the bulk, so negative where it's bound", "methods_and_checks": ["r²SCAN relaxations, from a learned potential's search, with the other methods as single points on those structures, scaled to their own lattices. They're at 0 K, with one guest in a small periodic cell. A guest is kept to its named sort of site, in the bulk too, though it may prefer another. In our tests on 6 cases in conducting compounds, twice the area moved the lowest segregation energy by 0.03 eV on average (3% of the mean size, and at most 0.05 eV), and the change in the work of separation by 0.02 eV on average (2% of the mean size, and at most 0.03 eV). Harder searches on other potentials found a form over 0.05 eV lower, in the bulk or at the boundary, in 1 of 20 random cases, and on the faces in 1 of 20. The wider cells were of NiAl, RuAl and TiN, the searches were in those, ZrN and TaN, and neither had a silicide or an antisite. The perfect crystal's energy, from which a segregation energy counts, is corrected to a cell of 324 sites, by r²SCAN's change there, in every method. Too few measurements could be compared to pass or fail our segregation energies in conducting compounds. Against the only one, a loosely measured free energy in NiAl, r²SCAN bound the guest too strongly, by 438% of the measured size."], "members": [{"member": "Σ3 (112)[1-10] symmetric tilt boundary", "r²SCAN": -0.38, "PBEsol": -0.46, "RPBE": -0.41}, {"member": "Σ9 (221)[1-10] symmetric tilt boundary", "r²SCAN": 0.02, "PBEsol": -0.07, "RPBE": -0.06}, {"member": "Σ11 (113)[1-10] symmetric tilt boundary", "r²SCAN": -0.76, "PBEsol": -0.67, "RPBE": -0.64}, {"member": "Σ5 (310)[001] symmetric tilt boundary"}]}, {"quantity": "change in the ideal work of separation, in eV for each guest, when the boundary is parted into two free faces, with the guest in its lowest form on or just under either face", "methods_and_checks": ["r²SCAN relaxations, from a learned potential's search, with the other methods as single points on those structures, scaled to their own lattices. They're at 0 K, with one guest in a small periodic cell. A guest is kept to its named sort of site, in the bulk too, though it may prefer another. In our tests on 6 cases in conducting compounds, twice the area moved the lowest segregation energy by 0.03 eV on average (3% of the mean size, and at most 0.05 eV), and the change in the work of separation by 0.02 eV on average (2% of the mean size, and at most 0.03 eV). Harder searches on other potentials found a form over 0.05 eV lower, in the bulk or at the boundary, in 1 of 20 random cases, and on the faces in 1 of 20. The wider cells were of NiAl, RuAl and TiN, the searches were in those, ZrN and TaN, and neither had a silicide or an antisite. Too few measurements could be compared to pass or fail our changes to cohesion in conducting compounds. r²SCAN had the right sign for 0 of 2 guests that mechanical tests find to strengthen NiAl's boundaries, or for 2 of 2 with the guest left where the cut finds it. No other compound was checked."], "members": [{"member": "Σ3 (112)[1-10] symmetric tilt boundary", "note": "Relaxed again without the guest, the host of the lowest form on the faces ends in another form, 0.92 eV below the clean parted cell in r²SCAN. The guest's energies there count from that host. If it takes that form only once the guest has gone, they're too high by as much. In r²SCAN, on the faces, the cell without the guest is magnetic, which may be an artefact. So its faces are metastable, and the value of a guest that disturbs them is unsure by up to about 0.9 eV.", "r²SCAN": -5.16, "PBEsol": -4.65, "RPBE": -4.72}, {"member": "Σ9 (221)[1-10] symmetric tilt boundary", "r²SCAN": -4.33, "PBEsol": -3.82, "RPBE": -3.93}, {"member": "Σ11 (113)[1-10] symmetric tilt boundary", "note": "In r²SCAN, on the faces, the cell without the guest is magnetic, which may be an artefact. So its faces are metastable, and the value of a guest that disturbs them is unsure by up to about 0.6 eV.", "r²SCAN": -4.7, "PBEsol": -4.33, "RPBE": -4.47}, {"member": "Σ5 (310)[001] symmetric tilt boundary", "note": "In r²SCAN and RPBE, on the faces, the cell without the guest is magnetic, which may be an artefact. So its faces are metastable, and the value of a guest that disturbs them is unsure by up to about 0.6 eV. ", "r²SCAN": -5.02, "PBEsol": -4.8, "RPBE": -4.77}], "agreement": {"margin": 0.05, "all methods": {"on_each_member's_sign": {"agree": 4, "disagree": 0}, "on_each_pair's_order": {"agree": 5, "disagree": 1}}, "PBEsol against r²SCAN": {"on_each_member's_sign": {"agree": 4, "disagree": 0}, "on_each_pair's_order": {"agree": 5, "disagree": 1}, "mean_difference": 0.402, "mean_absolute_difference_as_percent_of_the_mean_size": 8.4, "mean_absolute_difference_in_changes_between_members_as_percent_of_their_mean_size": 35.9}, "RPBE against r²SCAN": {"on_each_member's_sign": {"agree": 4, "disagree": 0}, "on_each_pair's_order": {"agree": 5, "disagree": 0, "too_close_to_tell": 1}, "mean_difference": 0.33, "mean_absolute_difference_as_percent_of_the_mean_size": 6.9, "mean_absolute_difference_in_changes_between_members_as_percent_of_their_mean_size": 27.8}}}]}